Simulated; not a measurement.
{"formula": "Ti4NbPt5", "space_group": "P4/mmm", "property": "electric field gradients and quadrupole couplings", "method": {"name": "r²SCAN", "program": "dft", "known_error": "These runs use the DFT code's usual PAW data, as the ground state did."}, "notes": ["The gradients are for atoms at rest. Vzz is the tensor's principal value of largest size. A coupling is the size of eQVzz/h, for the isotope's tabulated quadrupole moment Q (Stone, IAEA, INDC(NDS)-0833, 2021). A site's number counts its element's sites in the structure's order.", "Spin–orbit coupling is left out, which can move the gradients at and beside Pt. In our tests it moved some heavy elements' by next to nothing, and Bi's in Bi₂Se₃ by over half.", "The gradients are those of the magnetic state, whose order, uneven filling of the orbitals or slight distortion can give a site a gradient or an asymmetry that the structure's symmetry forbids. Where it makes a site's atoms differ, the largest is given. An NQR line leaves out the hyperfine field of that order, which would split it.", "The remaining notes are on the crystal's structure and ground state.", "r²SCAN can give a metal moments that are too large, or that the real one lacks, and can choose the wrong order."], "caution": "Some of these results are doubtful; see the notes after them.", "values": {"sites": {"Ti1": {"Vzz_1e21_V_per_m2": 0.32, "asymmetry": 0.0, "isotope": "49Ti", "quadrupole_coupling_size_MHz": 1.94, "highest_NQR_line_MHz": 0.415}, "Ti2": {"Vzz_1e21_V_per_m2": 0.5, "asymmetry": 0.0, "isotope": "49Ti", "quadrupole_coupling_size_MHz": 2.98, "highest_NQR_line_MHz": 0.639}, "Nb": {"Vzz_1e21_V_per_m2": 1.2, "asymmetry": 0.0, "isotope": "93Nb", "quadrupole_coupling_size_MHz": 9.32, "highest_NQR_line_MHz": 1.55}, "Pt1": {"Vzz_1e21_V_per_m2": -5.88, "asymmetry": 0.0, "Vzz_axis": "along c"}, "Pt2": {"Vzz_1e21_V_per_m2": -10.9, "asymmetry": 0.0, "Vzz_axis": "along c"}, "Pt3": {"Vzz_1e21_V_per_m2": -5.41, "asymmetry": 0.0, "Vzz_axis": "along c"}}}, "structure": {"cell": {"a": 2.812, "c": 19.628}, "sites": [["Ti", "2g", 0, 0, 0.2032], ["Ti", "2g", 0, 0, 0.4011], ["Nb", "1a", 0, 0, 0], ["Pt", "1d", 0.5, 0.5, 0.5], ["Pt", "2h", 0.5, 0.5, 0.1046], ["Pt", "2h", 0.5, 0.5, 0.3026]], "relaxed_in": "r²SCAN", "starting_structure": "a calculated one from the Alexandria database"}, "ground_state": {"method": "r²SCAN", "program": "dft", "energy_above_hull_meV_per_atom": 14, "magnetic_order": "antiferromagnetic", "kind_of_order_is_decided_in_this_method": false}, "notes_on_the_results": {"notes": ["By Löwdin's projections in the DFT code, Pt1's d orbitals hold 8.91 electrons, and dxy + dx²−y² − (dxz + dyz)/2 − dz² is −0.01, with z along the axis of Vzz; Pt2's d orbitals hold 8.86 electrons, and dxy + dx²−y² − (dxz + dyz)/2 − dz² is 0.00, with z along the axis of Vzz; Pt3's d orbitals hold 8.91 electrons, and dxy + dx²−y² − (dxz + dyz)/2 − dz² is −0.01, with z along the axis of Vzz. These counts move charge from anions to cations, so they compare only between sites with like neighbours, and to about 0.03 electron. A positive imbalance makes Vzz more positive, but uneven p orbitals, which aren't counted, often outweigh it.", "The gradient at Pt1, Pt2 and Pt3 is what is left of large parts that cancel.", "At Ti1, Ti2 and Nb, a coarser mesh of k-points may change the gradient by up to a quarter, or by 0.04 × 10²¹ V/m² where it is small.", "We haven't compared a gradient at Pt1, Pt2 and Pt3 with measurement, so the known error doesn't cover it.", "The remaining notes are on the crystal's structure and ground state.", "The magnetic order is undecided, since the lowest states are too close to rank with confidence."]}, "run_times": {"this_property": ["r²SCAN single point with electric field gradients (10 atoms, 2,646 k-points, spin-polarised): 87 s on 16 vCPUs (Intel Xeon).", "r²SCAN single point with electric field gradients on a coarser k-mesh as a check (10 atoms, 1,296 k-points, spin-polarised): 5.2 min on 4 vCPUs (Intel Xeon).", "r²SCAN single point (10 atoms, 1,024 k-points, spin-polarised): 90 s on 16 vCPUs (AMD EPYC).", "Together these used 68 vCPU-minutes."]}}